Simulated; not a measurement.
{"formula": "(NH4)2Cu(PO3F)2·2H2O", "space_group": "C2/m", "property": "phonon spectrum", "method": {"name": "harmonic phonons by finite displacements in r²SCAN+rVV10", "program": "Our DFT code for the forces and phonopy 4.13 for the interpolation, with our own scripts for the force constants and sums", "known_error": "In our tests of r²SCAN, 11 of 136 crystals with a measured structure had an imaginary mode, and in 7 crystals whose lowest mode was at 20i to 73i cm⁻¹, VASP's lay within 9 cm⁻¹ of it."}, "notes": ["The force constants are from frozen waves at 8 distinct wavevectors, on a superlattice that is at least 10 Å across.", "Its magnetic state has less symmetry than its space group, as has any distortion that comes with it, which can split modes, and where it makes two kinds of one named point, the softer is listed.", "The LO–TO splitting is from Born charges and ε∞ found by perturbation theory in our DFT code with PBEsol+U, on the crystal as relaxed in PBEsol+U, with a U of 7 eV on Cu, so the longitudinal modes and the highest frequency are less sure than the rest.", "The optical frequencies at Γ are without the shift of the longitudinal modes.", "The zone's boundary is listed only where a wave doubles the cell.", "The dispersion's lines are in the reciprocal axes of the conventional cell, and run from Γ up to the wave that doubles the primitive cell. A point with * is interpolated, which is least sure for the lowest branches, and can make a real mode imaginary. At ζ = 0 the longitudinal modes have their shift for that direction. The moments make some equivalent directions unlike. Each line is only one of those, and its indices don't say which.", "A negative frequency is an imaginary one.", "Wavevectors q are in the reciprocal axes of the conventional cell.", "The remaining notes are on the crystal's structure and ground state.", "r²SCAN binds monovalent Cu in oxides too weakly against divalent Cu and the metal, by about 0.1 eV for each Cu atom in our test against measurement. So it makes Cu₂O unstable against CuO and Cu, though the real one is stable.", "Without a U, the gap in r²SCAN+rVV10 of a compound with moments on an open d shell can be several times too narrow.", "r²SCAN+rVV10 can choose the wrong magnetic order, or give one to a crystal that really has none."], "caution": "Some of these results are doubtful; see the notes after them.", "structure": {"cell": {"a": 13.264, "b": 5.172, "c": 7.395, "beta": 114.7}, "sites": [["N", "4i", 0.3324, 0, 0.2268], ["H", "4i", 0.2474, 0, 0.1773], ["H", "4i", 0.3688, 0, 0.3815], ["H", "8j", 0.0235, 0.1508, 0.3566], ["H", "8j", 0.1427, 0.3413, 0.8262], ["Cu", "2a", 0, 0, 0], ["P", "4i", 0.3672, 0, 0.7745], ["O", "4i", 0.0219, 0, 0.7058], ["O", "4i", 0.4289, 0, 0.6431], ["O", "8j", 0.1202, 0.2575, 0.1021], ["F", "4i", 0.2391, 0, 0.627]], "relaxed_in": "r²SCAN+rVV10", "starting_structure": "a measured one from the Crystallography Open Database"}, "values": {"has_imaginary_modes": true, "most_imaginary_frequency_cm-1": -142, "most_imaginary_at": "q = (1, 0, 0)", "highest_frequency_cm-1": 3618, "optical_frequencies_at_gamma_cm-1": [-128, -106, -73, 20, 63, 70, 107, 110, 126, 150, 156, 162, 164, 169, 183, 183, 195, 196, 208, 223, 223, 250, 254, 263, 266, 270, 286, 302, 375, 386, 388, 441, 457, 460, 499, 512, 517, 527, 528, 530, 561, 576, 641, 676, 783, 784, 786, 817, 1010, 1020, 1054, 1086, 1137, 1154, 1434, 1446, 1449, 1455, 1488, 1489, 1626, 1629, 1691, 1712, 1729, 1746, 3085, 3096, 3306, 3306, 3426, 3434, 3457, 3458, 3536, 3543, 3571, 3573], "highest_longitudinal_frequency_at_gamma_cm-1": 3614, "frequencies_at_zone_boundary_cm-1": {"q = (1, 0, 0)": [-142, -123, -53, -48, 36, 74, 82, 85, 86, 105, 119, 120, 138, 151, 166, 167, 172, 175, 177, 192, 192, 204, 217, 225, 243, 264, 270, 276, 276, 290, 298, 375, 381, 390, 445, 458, 465, 487, 508, 514, 531, 535, 539, 576, 582, 649, 676, 786, 792, 796, 825, 1020, 1027, 1052, 1090, 1139, 1160, 1436, 1441, 1451, 1453, 1490, 1498, 1625, 1630, 1689, 1714, 1737, 1740, 3089, 3096, 3304, 3322, 3428, 3442, 3457, 3458, 3541, 3544, 3571, 3573], "q = (1, 0, 1/2)": [-138, -96, -60, -33, 63, 63, 78, 94, 100, 124, 126, 138, 154, 154, 160, 165, 170, 175, 180, 187, 190, 214, 226, 230, 249, 250, 254, 276, 280, 289, 307, 370, 385, 396, 440, 458, 470, 494, 506, 507, 530, 531, 539, 550, 598, 676, 678, 781, 786, 807, 808, 1013, 1020, 1052, 1089, 1147, 1189, 1434, 1442, 1446, 1454, 1488, 1506, 1624, 1630, 1691, 1712, 1730, 1747, 3095, 3099, 3309, 3309, 3426, 3452, 3457, 3458, 3537, 3545, 3571, 3573], "q = (0, 0, 1/2)": [-117, -103, -56, -44, 35, 54, 63, 76, 82, 100, 114, 136, 144, 149, 160, 166, 178, 181, 193, 199, 203, 204, 213, 247, 259, 260, 264, 267, 270, 287, 308, 378, 388, 390, 438, 453, 473, 506, 519, 519, 519, 528, 531, 562, 582, 653, 678, 782, 787, 815, 815, 1015, 1019, 1054, 1085, 1168, 1170, 1436, 1444, 1452, 1464, 1488, 1490, 1628, 1629, 1689, 1712, 1735, 1739, 3084, 3141, 3306, 3310, 3428, 3434, 3457, 3458, 3535, 3546, 3571, 3573], "q = (1/2, 1/2, 0)": [-62, -20, 48, 66, 82, 95, 96, 105, 106, 121, 132, 141, 158, 163, 168, 176, 180, 180, 207, 208, 217, 218, 227, 231, 235, 258, 261, 270, 284, 304, 306, 364, 368, 426, 442, 446, 461, 491, 516, 518, 534, 541, 548, 576, 580, 629, 681, 780, 784, 794, 816, 996, 1005, 1112, 1121, 1137, 1174, 1435, 1435, 1458, 1462, 1490, 1491, 1602, 1617, 1712, 1714, 1732, 1738, 3084, 3091, 3303, 3305, 3427, 3427, 3460, 3461, 3517, 3534, 3604, 3615], "q = (1/2, 1/2, 1/2)": [-33, 29, 68, 72, 79, 90, 96, 117, 120, 124, 132, 147, 150, 166, 170, 178, 179, 191, 192, 199, 202, 223, 226, 243, 249, 262, 266, 268, 288, 292, 316, 354, 366, 438, 439, 449, 460, 501, 503, 506, 522, 543, 560, 571, 578, 631, 689, 774, 791, 803, 804, 996, 1006, 1112, 1127, 1138, 1174, 1434, 1435, 1458, 1462, 1490, 1490, 1601, 1617, 1713, 1714, 1732, 1736, 3087, 3097, 3302, 3305, 3428, 3428, 3460, 3461, 3521, 3528, 3605, 3611]}, "dispersion_cm-1": {"(ζ, 0, 0)": {"ζ = 0": [-115, -106, -73, 0, 0, 0, 34, 63, 70, 107, 110, 126, 150, 156, 163, 164, 169, 183, 184, 196, 200, 208, 223, 225, 254, 263, 266, 267, 276, 299, 302, 375, 386, 388, 441, 460, 462, 499, 517, 519, 527, 528, 530, 576, 588, 644, 676, 783, 786, 815, 817, 1020, 1027, 1054, 1086, 1139, 1154, 1434, 1446, 1454, 1455, 1488, 1498, 1626, 1629, 1694, 1712, 1729, 1746, 3085, 3101, 3306, 3330, 3426, 3454, 3457, 3461, 3543, 3543, 3571, 3573], "ζ = 1/2*": [-128, -117, -66, -36, 22, 57, 62, 71, 92, 102, 107, 122, 150, 156, 162, 167, 169, 178, 180, 194, 200, 203, 217, 230, 250, 258, 269, 273, 277, 293, 300, 375, 384, 388, 443, 458, 464, 492, 513, 515, 530, 530, 536, 575, 586, 646, 676, 786, 786, 804, 824, 1019, 1027, 1053, 1088, 1139, 1158, 1435, 1444, 1452, 1455, 1489, 1498, 1625, 1630, 1691, 1713, 1732, 1744, 3085, 3101, 3305, 3327, 3426, 3448, 3457, 3459, 3542, 3544, 3571, 3573], "ζ = 1": [-142, -123, -53, -48, 36, 74, 82, 85, 86, 105, 119, 120, 138, 151, 166, 167, 172, 175, 177, 192, 192, 204, 217, 225, 243, 264, 270, 276, 276, 290, 298, 375, 381, 390, 445, 458, 465, 487, 508, 514, 531, 535, 539, 576, 582, 649, 676, 786, 792, 796, 825, 1020, 1027, 1052, 1090, 1139, 1160, 1436, 1441, 1451, 1453, 1490, 1498, 1625, 1630, 1689, 1714, 1737, 1740, 3089, 3096, 3304, 3322, 3428, 3442, 3457, 3458, 3541, 3544, 3571, 3573]}, "(0, ζ, 0)": {"ζ = 0": [-128, -106, -73, 0, 0, 0, 63, 70, 106, 110, 126, 131, 150, 156, 164, 169, 172, 183, 183, 195, 206, 208, 223, 224, 250, 254, 266, 269, 286, 294, 302, 375, 386, 388, 456, 460, 464, 499, 513, 525, 527, 528, 557, 564, 576, 641, 676, 783, 784, 789, 817, 1010, 1020, 1054, 1137, 1154, 1156, 1434, 1448, 1455, 1457, 1488, 1489, 1626, 1629, 1691, 1712, 1729, 1746, 3085, 3097, 3306, 3308, 3426, 3434, 3457, 3468, 3537, 3543, 3571, 3614], "ζ = 1/2*": [-73, 45, 55, 64, 78, 84, 92, 101, 111, 122, 138, 139, 153, 161, 170, 177, 180, 186, 201, 208, 218, 219, 226, 230, 237, 258, 264, 266, 287, 300, 309, 364, 367, 426, 442, 445, 462, 491, 516, 518, 535, 538, 551, 576, 580, 628, 681, 780, 785, 794, 817, 996, 1006, 1113, 1121, 1135, 1175, 1434, 1435, 1458, 1462, 1490, 1491, 1602, 1617, 1712, 1714, 1732, 1738, 3086, 3089, 3302, 3306, 3427, 3427, 3460, 3461, 3517, 3534, 3604, 3615], "ζ = 1": [-142, -123, -53, -48, 36, 74, 82, 85, 86, 105, 119, 120, 138, 151, 166, 167, 172, 175, 177, 192, 192, 204, 217, 225, 243, 264, 270, 276, 276, 290, 298, 375, 381, 390, 445, 458, 465, 487, 508, 514, 531, 535, 539, 576, 582, 649, 676, 786, 792, 796, 825, 1020, 1027, 1052, 1090, 1139, 1160, 1436, 1441, 1451, 1453, 1490, 1498, 1625, 1630, 1689, 1714, 1737, 1740, 3089, 3096, 3304, 3322, 3428, 3442, 3457, 3458, 3541, 3544, 3571, 3573]}, "(0, 0, ζ)": {"ζ = 0": [-127, -106, -73, 0, 0, 0, 20, 63, 70, 107, 110, 126, 150, 156, 162, 164, 169, 183, 184, 196, 207, 208, 223, 248, 254, 263, 266, 270, 276, 294, 302, 375, 386, 388, 441, 460, 467, 499, 517, 523, 527, 528, 531, 572, 576, 655, 676, 783, 786, 809, 817, 1013, 1020, 1054, 1086, 1154, 1178, 1434, 1446, 1455, 1463, 1488, 1490, 1627, 1629, 1691, 1712, 1729, 1746, 3085, 3133, 3306, 3314, 3426, 3437, 3457, 3461, 3537, 3543, 3571, 3573], "ζ = 1/4*": [-122, -105, -69, -32, 22, 47, 51, 64, 76, 105, 111, 130, 147, 156, 162, 167, 171, 184, 188, 190, 197, 208, 227, 247, 256, 262, 265, 268, 273, 290, 305, 378, 386, 388, 440, 456, 471, 502, 517, 521, 525, 528, 530, 566, 580, 654, 677, 782, 786, 812, 817, 1014, 1019, 1054, 1085, 1159, 1176, 1435, 1445, 1454, 1463, 1488, 1490, 1627, 1629, 1690, 1712, 1731, 1743, 3084, 3137, 3306, 3312, 3427, 3436, 3457, 3460, 3536, 3545, 3571, 3573], "ζ = 1/2": [-117, -103, -56, -44, 35, 54, 63, 76, 82, 100, 114, 136, 144, 149, 160, 166, 178, 181, 193, 199, 203, 204, 213, 247, 259, 260, 264, 267, 270, 287, 308, 378, 388, 390, 438, 453, 473, 506, 519, 519, 519, 528, 531, 562, 582, 653, 678, 782, 787, 815, 815, 1015, 1019, 1054, 1085, 1168, 1170, 1436, 1444, 1452, 1464, 1488, 1490, 1628, 1629, 1689, 1712, 1735, 1739, 3084, 3141, 3306, 3310, 3428, 3434, 3457, 3458, 3535, 3546, 3571, 3573]}}, "density_of_states": {"bin_width_cm-1": 200, "percent_of_modes": [22, 16, 15, 6, 2, 7, 0, 7, 7, 0, 0, 0, 0, 0, 0, 2, 2, 9, 1], "percent_imaginary": 3.0}, "mean_frequency_cm-1": null, "zero_point_energy_meV_per_atom": null, "vibrational_entropy_J_per_K_mol_atoms": null, "isochoric_heat_capacity_J_per_K_mol_atoms": null}, "ground_state": {"method": "r²SCAN+rVV10", "program": "our DFT code", "energy_above_hull_meV_per_atom": 12, "magnetic_order": "antiferromagnetic"}, "notes_on_the_results": {"notes": ["There are imaginary modes at 8 of the 8 wavevectors that were calculated. The lowest calculated mode is 142i cm⁻¹ at the zone-boundary point q = (1, 0, 0). It has 57% of its kinetic energy on H and 38% on O. H moves furthest. So the crystal would distort at 0 K, unless zero-point motion prevents it. Heat can make such a structure stable, which harmonic phonons can't show.", "The sums over the modes don't count as values, since they need every mode to be real. With every imaginary mode, which is 3.0% of all, taken as a real one of the same size, the sums over the zone give a mean frequency of 1022 cm⁻¹, a zero-point energy of 190.1 meV per atom, and at 298 K an entropy of 15.1 and a heat capacity of 12.8 J/(K·mol of atoms). The lowest gap in the spectrum runs from 316 to 354 cm⁻¹.", "The forces are those of its calculated antiferromagnetic order at 0 K."]}, "run_times": {"this_property": ["Our DFT code, r²SCAN+rVV10 single point, 379 runs (spin-polarised): from 23 s (54 atoms, 72 k-points) to 92 s (108 atoms, 36 k-points) on 16 vCPUs, summing to 5.5 h.", "Our DFT code, PBEsol+U single point, 2 runs (54 atoms, 36 k-points, spin-polarised): 13 to 14 s each on 16 vCPUs (AMD EPYC).", "Our DFT code, PBEsol+U search for the lowest filling of the orbitals (54 atoms, 8 k-points, spin-polarised, light settings): 1.7 min on 4 vCPUs (AMD EPYC).", "Our DFT code, PBEsol+U relaxation, 3 runs (54 atoms, spin-polarised): from 24 s (36 k-points, 2 steps) to 74 s (36 k-points, 16 steps) on 16 vCPUs (AMD EPYC), summing to 2.3 min.", "Our DFT code, PBEsol+U single point with band energies, 2 runs (54 atoms, 96 k-points, spin-polarised): 52 s (bands at 85 k-points) and 63 s (bands at 94 k-points) on 16 vCPUs (AMD EPYC).", "Our DFT code, PBEsol+U DFPT permittivity and Born charges with their ground state (54 atoms, 36 k-points, further k-points of its own for the field's response, spin-polarised): 1.7 min on 16 vCPUs (AMD EPYC).", "phonopy, phonon spectrum and thermal properties from given force constants (27 atoms): 25 s on 4 vCPUs (AMD EPYC).", "phonopy, phonon density of states from given force constants (27 atoms): 10 s on 4 vCPUs (AMD EPYC).", "phonopy, phonon dispersion from given force constants (27 atoms): 2 s on 4 vCPUs (AMD EPYC).", "Together these used 91 vCPU-hours."]}}